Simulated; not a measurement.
{"material": "amorphous Si₅₂La₂₉Zr₁₉ oxynitride with 35% N", "nominal_atomic_percent": {"La": 11.25, "N": 21.43, "O": 39.79, "Si": 20.17, "Zr": 7.37}, "how_its_cells_were_made": "The learned potential PET-MAD-S 1.6 cooled 6 melts of about 98 atoms (starting temperature 3700 to 4100 K) at 81 to 91 K/ps, with its pressure corrected to DFT's, to 45% of their starting temperature, and then to 300 K in a few ps. VASP, in r²SCAN+rVV10 without spin, then relaxed each glass's atoms and volume at 0 K. Springs kept the hot anions from pairing. So fast a quench leaves more disorder than a real glass has, and the composition may really crystallise or unmix.", "cell": "Number 1 of 6. One cell's values scatter about the glass's.", "atoms_in_the_cell": {"La": 11, "N": 21, "O": 39, "Si": 20, "Zr": 7}, "structure": {"method": "A learned potential's quench, last relaxed in r²SCAN+rVV10 by our DFT code.", "cubic_cell_side_angstrom": 10.968, "positions_angstrom": {"La": [[9.34, 7.62, 6.59], [3.05, 6.67, 2.89], [9.35, 5.35, 3.46], [6.31, 5.73, 1.55], [9.91, 3.23, 7.35], [1.26, 10.46, 0.29], [4.97, 10.62, 4.24], [2.7, 2.62, 4.98], [0.63, 10.86, 6.5], [9.16, 7.88, 0.39], [4.09, 10.47, 7.87]], "N": [[0.54, 10.33, 2.69], [10.35, 2.82, 2.64], [6.59, 1.58, 4.63], [0.84, 4.21, 0.72], [6.99, 7.66, 7.66], [6.18, 9.61, 2.12], [4.57, 7.65, 0.9], [8.63, 5.11, 0.61], [4.01, 2.6, 0.27], [0.77, 1.77, 0.32], [7.37, 3.85, 2.74], [3.24, 9.29, 2.51], [2.53, 6.81, 5.35], [9.45, 0.73, 4.34], [4.59, 10.67, 0.45], [1.22, 3.63, 8.84], [2.2, 8.94, 7.3], [5.08, 4.36, 9.03], [8.78, 5.2, 8.51], [7.37, 9.61, 9.95], [7.1, 9.12, 4.66]], "O": [[6.6, 3.53, 10.97], [5.37, 1.49, 9.59], [5.17, 2.81, 6.67], [9.88, 3.37, 10.07], [6.0, 0.21, 6.58], [7.82, 1.93, 7.06], [10.19, 9.81, 10.44], [8.85, 9.72, 2.47], [4.8, 2.57, 3.0], [7.86, 7.41, 2.41], [2.31, 2.78, 2.44], [0.49, 2.08, 5.28], [10.68, 6.09, 10.24], [3.14, 4.31, 7.04], [7.86, 6.34, 5.2], [9.91, 9.37, 4.91], [1.92, 9.39, 4.81], [10.47, 1.05, 8.25], [2.82, 0.55, 9.61], [4.09, 4.77, 1.81], [0.76, 5.07, 6.7], [5.59, 5.43, 6.73], [2.19, 6.36, 8.51], [1.56, 4.73, 4.14], [2.83, 0.59, 3.76], [8.26, 1.18, 10.68], [6.8, 6.96, 10.17], [9.38, 3.5, 5.05], [8.9, 10.06, 7.31], [7.0, 1.47, 1.95], [4.88, 8.43, 9.1], [4.38, 8.78, 5.75], [5.28, 6.69, 3.72], [10.73, 6.55, 4.93], [2.16, 6.44, 0.51], [10.87, 6.73, 1.79], [2.8, 0.78, 6.48], [2.11, 8.52, 9.87], [10.87, 7.96, 8.29]], "Si": [[5.3, 3.11, 10.16], [1.17, 5.83, 5.25], [2.07, 10.17, 3.37], [6.53, 8.34, 9.17], [2.77, 8.37, 5.82], [3.78, 3.2, 1.83], [1.82, 4.83, 7.93], [0.62, 3.15, 10.31], [0.66, 5.86, 0.64], [0.79, 2.82, 1.7], [4.72, 4.22, 7.39], [4.58, 9.25, 1.47], [6.5, 2.47, 3.19], [10.14, 2.29, 4.25], [1.48, 7.95, 8.44], [9.41, 4.99, 10.08], [6.41, 1.8, 6.29], [7.46, 8.89, 3.0], [4.01, 1.03, 10.55], [10.05, 10.28, 3.53]], "Zr": [[8.09, 10.72, 5.62], [6.11, 7.18, 5.44], [8.38, 3.0, 1.04], [9.08, 10.93, 9.24], [6.7, 0.0, 0.49], [3.62, 7.17, 10.25], [6.88, 5.75, 8.49]]}}, "density": {"method": "The volume that VASP's r²SCAN+rVV10 gave after the learned potential's quench.", "known_error": "It was 4% from the measured density (root mean square) in 45 oxide glasses and dense films.", "g_per_cm3": 4.59}, "thermal_conductivity": {"method": "Calculated by the harmonic theory of Allen and Feldman, in r²SCAN+rVV10 without spin, by our plane-wave PAW DFT code. That relaxed the cell's atoms again at its volume, to 0.003 eV/Å, and found its force constants by perturbation theory, at 500 eV and Γ. They were interpolated to 4×4×4 wavevectors, with the long-ranged forces of the Born charges. A mode's diffusivity sums its couplings to the others by the heat flux, and we gave that sum's delta function a Gaussian's standard deviation of 1.3 meV, which is four spacings of the lower half of the modes. The modes have Bose–Einstein statistics, and the structure is frozen at every temperature. Anharmonicity, the long free paths of sound waves, any electrons' heat and a film's interfaces are left out.", "known_error": "It usually reads low, and it failed its check on films. For about 55 bulk oxide glasses at room temperature, it gave a median 0.8 of the measured value, and 0.65 to 1.1 for eight in ten. About a quarter of those were measured as diffusivities, which we multiplied by our own heat capacities. For 19 oxide and nitride films the median was 0.8 too, but that range was 0.5 to 1.6, and it predicted the changes between one laboratory's films no better than assuming none. In–Zn and In–Ga–Zn oxides read 0.45 to 0.75, and no oxide of Hf or Zr could be checked. Other temperatures are nearly unchecked, and the cold values can be much lower still, as Si₃N₄'s was at 100 K.", "at_300_k_w_per_m_k": 0.76, "along_x_y_and_z_at_300_k_w_per_m_k": [0.792, 0.717, 0.771], "by_temperature_w_per_m_k": {"100 K": 0.383, "150 K": 0.526, "200 K": 0.63, "250 K": 0.705, "300 K": 0.76, "400 K": 0.833, "500 K": 0.876, "600 K": 0.903}}, "dielectric_response": {"method": "Perturbation theory in r²SCAN+rVV10 by our DFT code, on a shifted 2×2×2 mesh, with the ions' part from the harmonic modes at Γ. One soft mode can dominate that part in a cell.", "known_error": "These weren't themselves checked against measurements. In 356 oxide cells both constants were a median 2% above those of a method in VASP, whose static constant erred by about 25% against measured oxides. That one was 1.6 to 1.8 times too high for five of nine films with much La or Zr, and only 0.4 to 0.6 of the four highest measured constants, those of Nb₂O₅, SrTa₂O₆, LaLuO₃ and a bismuth borate.", "electronic_dielectric_constant": 4.07, "static_dielectric_constant": 15.2, "mean_born_charges_e": {"La": 4.15, "N": -2.58, "O": -2.28, "Si": 3.25, "Zr": 4.6}}, "run_times": ["r²SCAN+rVV10 relaxation, perturbation theory with a field and Allen–Feldman sums in our DFT code (98 atoms): 531 s on 16 vCPUs (AMD EPYC)."]}